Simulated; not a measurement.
{"material": "amorphous SiO₂/largely crystalline HfO₂ with an oxide layer of 50% Cs and 50% Tl", "family": "dipole layers between amorphous silica and largely crystalline hafnia", "design": {"dopant": "Tl", "codopant": "Cs", "share": 50}, "added_cations_1e14_per_cm2": {"Cs": 3.63, "Tl": 3.63}, "method": "Learned potentials made this structure. NEP89 quenched the two films, and PET-MAD relaxed them, and then, with every mass set to 25 u, melted the middle of the stack at 5000 K, held it at 3200 K for 4.5 ps, cooled it to 1400 K in 9 ps and then to 100 K, and relaxed it. r²SCAN at 500 eV (PAW, Γ point, dipole correction) then relaxed it for up to 12 steps, towards 0.12 eV/Å. Atoms tagged 0 stayed where the potentials put them, and those tagged 2 moved as one body. The undoped stacks' and crystalline oxides' values were calculated beforehand in the DFT code, with the same PAW files. A threshold shift is the vacuum step of a blank, which is the same stack with a layer of HfO₂, less this stack's.", "check_against_measurements": "This method missed its check: for six elements, differences between mean shifts were 0.32 V off, where 0.25 was allowed and predicting no change gives 0.44. That supports a large change's direction, and not its size. The other quantities are unchecked. No measured shift was compared for Cs. No measured shift was compared for Tl.", "limits": "There is no silicon channel, gate metal or fixed charge, and the layer was put at the interface by hand. The potentials have no explicit long-range electrostatics. PET-MAD's energies favour large dipoles more than r²SCAN's do, so it probably exaggerates differences between layers. The slab's free faces can set its gap. The melt's height is fixed by an assumed volume for each oxide, which the added thickness mostly repeats.", "note": "This is one small glass. Its step scatters from glass to glass by 0.6 to 1.2 V, depending on the layer, so only the mean of many is a prediction. A state's shares are as the DFT code divides it among the atoms, and another division would give other shares.", "zero_of_the_shifts": "The blank only adds HfO₂ to HfO₂, which should shift nothing, yet its vacuum step lies 0.26 ± 0.05 V from that of the stack with no layer, for an unknown cause. So the zero of these shifts is unsure by about that much, and those from the blank were mostly more negative than the measured ones.", "threshold_shift_of_all_cells_V": {"mean": -1.722, "standard_error": 0.103, "cells": 122, "mean_from_the_stack_with_no_layer": -1.457}, "r2SCAN": {"vacuum_step_hafnia_less_silica_eV": 1.096, "slab_gap_eV": 2.8, "highest_filled_state_shares": {"O": 0.75, "Si": 0.0, "Hf": 0.04, "Tl": 0.18, "Cs": 0.03}, "lowest_empty_state_shares": {"O": 0.39, "Si": 0.06, "Hf": 0.03, "Tl": 0.42, "Cs": 0.11}, "threshold_shift_V": -2.524, "largest_force_left_eV_per_angstrom": 0.328, "dopants": {"Cs": {"effective_coordination_number": 4.08, "oxygen_bond_angstrom": 3.004, "share_of_its_oxygens_on_Si": 0.4, "share_of_its_oxygens_on_Hf": 0.6}, "Tl": {"effective_coordination_number": 2.54, "oxygen_bond_angstrom": 2.447, "share_of_its_oxygens_on_Si": 0.22, "share_of_its_oxygens_on_Hf": 0.78}}, "Si_O_Si_bridges": 47, "oxygens_on_one_Si": 2, "O_O_bonds": 0}, "structure_from_the_learned_potentials": {"cell_angstrom": [10.5, 10.5, 30.0], "elements": "O Si Si Si O O O Si O O O Si Si O Si O Si Si Si O Si O O Si O O O Si Si O O O O O Si O O Si O O Si O O O O Si O O Si O O O O Si O Si O O O Si Si O O Si O O O O O O O O O O O O O O O Hf O O O Hf O O O Hf O O Hf O Hf O O O O Hf O O O Hf O O Hf O O Hf Hf Hf O O O Hf O Hf O O O O O Hf Hf Hf Hf O O O Hf Hf O O Hf O O O Hf Hf Hf O Hf O O O Tl Cs Tl Tl Cs O Tl Cs O Cs O O", "tags": "001111000001101110010001101001100011101001111100110101001111100011011110122121111112121212212111211222211221211221212212121221111222122211212221111111111111", "positions_angstrom": [[3.377, 3.662, 5.971], [4.443, 4.417, 6.955], [7.167, 6.578, 9.11], [3.292, 1.525, 13.617], [7.729, 6.953, 12.296], [2.436, 7.184, 14.729], [4.053, 10.207, 8.419], [3.452, 9.07, 7.416], [10.32, 10.194, 5.784], [0.429, 7.787, 7.068], [9.6, 4.135, 7.282], [3.567, 9.396, 12.16], [4.8, 0.294, 9.703], [0.727, 4.237, 5.327], [4.608, 4.215, 12.662], [4.185, 1.76, 9.943], [0.975, 8.043, 11.425], [1.226, 7.245, 8.416], [0.24, 4.218, 8.401], [3.537, 5.287, 13.22], [5.361, 7.169, 6.899], [0.87, 9.965, 8.239], [9.397, 2.346, 5.293], [8.41, 8.144, 11.366], [0.728, 1.214, 10.151], [4.699, 8.564, 6.512], [9.053, 10.415, 9.468], [9.644, 3.925, 5.695], [10.428, 0.563, 8.914], [1.953, 9.31, 11.779], [6.425, 0.45, 9.639], [4.219, 6.012, 6.832], [7.773, 5.666, 7.926], [6.551, 6.678, 5.907], [1.327, 2.28, 11.214], [4.527, 4.08, 11.062], [9.905, 3.75, 9.721], [0.819, 9.331, 6.739], [2.675, 1.479, 15.051], [2.749, 7.837, 8.254], [1.814, 3.294, 6.174], [8.224, 7.609, 9.832], [4.412, 2.766, 13.389], [3.918, 0.016, 13.283], [6.106, 4.865, 12.892], [2.903, 6.797, 13.275], [6.019, 4.172, 6.562], [0.948, 5.666, 8.512], [7.837, 0.382, 10.416], [8.248, 1.885, 10.973], [9.992, 1.498, 7.661], [9.935, 8.281, 11.953], [1.41, 1.772, 5.763], [3.742, 3.308, 9.888], [2.364, 9.515, 6.288], [7.235, 5.285, 6.417], [3.964, 7.901, 12.661], [2.171, 3.379, 10.361], [0.756, 7.795, 9.865], [9.213, 3.212, 11.085], [7.181, 5.466, 11.835], [4.112, 3.984, 8.479], [5.928, 7.349, 8.427], [10.37, 1.303, 6.079], [6.655, 5.615, 10.321], [0.014, 2.874, 12.011], [1.483, 3.366, 7.771], [7.773, 9.656, 11.534], [4.472, 9.76, 10.89], [8.43, 4.41, 11.844], [1.609, 6.77, 12.217], [8.346, 4.826, 5.3], [10.337, 4.33, 18.987], [3.388, 5.366, 22.889], [10.387, 0.115, 22.886], [8.615, 1.524, 20.934], [6.886, 7.894, 22.699], [6.808, 4.334, 18.947], [6.724, 6.85, 19.047], [3.373, 8.107, 20.565], [5.114, 6.736, 21.083], [1.684, 1.478, 21.079], [8.666, 0.524, 17.089], [10.388, 3.892, 24.275], [1.65, 9.275, 20.904], [8.636, 2.599, 24.646], [8.592, 6.77, 20.96], [1.637, 1.229, 23.169], [3.373, 1.511, 19.037], [5.136, 7.851, 24.654], [3.388, 3.891, 24.272], [6.76, 9.558, 18.914], [5.139, 1.228, 23.169], [10.435, 6.846, 19.139], [1.701, 6.737, 21.01], [6.734, 1.561, 19.028], [3.386, 2.64, 22.685], [8.643, 0.3, 18.987], [5.102, 1.467, 21.054], [1.641, 5.039, 24.705], [3.387, 0.113, 22.883], [8.637, 6.484, 23.186], [1.636, 2.598, 24.639], [8.592, 4.048, 20.729], [1.635, 5.487, 19.263], [8.638, 10.295, 24.703], [10.388, 5.368, 22.893], [6.91, 8.196, 20.547], [10.386, 9.148, 24.281], [1.651, 0.227, 19.514], [3.47, 4.297, 18.991], [5.137, 2.597, 24.641], [10.38, 2.644, 22.688], [8.624, 5.548, 19.155], [5.138, 5.038, 24.704], [10.352, 8.208, 20.587], [10.378, 7.895, 22.7], [8.634, 7.852, 24.661], [3.362, 9.546, 18.976], [6.886, 2.642, 22.686], [5.145, 3.992, 20.894], [8.637, 1.232, 23.171], [6.923, 2.898, 20.541], [5.139, 6.48, 23.182], [6.889, 3.891, 24.274], [0.016, 1.557, 19.082], [5.119, 9.262, 20.866], [1.574, 5.644, 17.226], [5.114, 0.221, 19.476], [3.387, 9.147, 24.278], [6.889, 5.367, 22.891], [1.638, 10.294, 24.7], [10.316, 2.937, 20.547], [5.136, 10.294, 24.7], [1.634, 7.852, 24.653], [8.639, 5.04, 24.707], [5.132, 5.462, 19.51], [3.378, 2.898, 20.542], [6.887, 9.146, 24.28], [1.633, 3.97, 20.719], [1.637, 6.481, 23.183], [6.888, 0.114, 22.886], [3.385, 7.892, 22.697], [8.627, 9.291, 20.615], [7.017, 7.745, 16.792], [6.547, 2.771, 16.448], [0.129, 7.648, 16.954], [3.657, 5.758, 16.455], [0.73, 2.849, 16.684], [2.239, 1.675, 12.364], [3.304, 9.388, 16.085], [9.709, 10.43, 14.618], [8.663, 6.053, 17.186], [10.05, 5.579, 14.324], [0.022, 9.559, 18.953], [3.482, 6.79, 19.043]]}, "structure_after_r2SCAN": {"cell_angstrom": [10.5, 10.5, 30.0], "elements": "O Si Si Si O O O Si O O O Si Si O Si O Si Si Si O Si O O Si O O O Si Si O O O O O Si O O Si O O Si O O O O Si O O Si O O O O Si O Si O O O Si Si O O Si O O O O O O O O O O O O O O O Hf O O O Hf O O O Hf O O Hf O Hf O O O O Hf O O O Hf O O Hf O O Hf Hf Hf O O O Hf O Hf O O O O O Hf Hf Hf Hf O O O Hf Hf O O Hf O O O Hf Hf Hf O Hf O O O Tl Cs Tl Tl Cs O Tl Cs O Cs O O", "tags": "001111000001101110010001101001100011101001111100110101001111100011011110122121111112121212212111211222211221211221212212121221111222122211212221111111111111", "positions_angstrom": [[3.377, 3.662, 5.971], [4.443, 4.417, 6.955], [7.167, 6.578, 9.123], [3.252, 1.602, 13.657], [7.687, 6.984, 12.296], [2.215, 6.878, 14.68], [4.053, 10.207, 8.419], [3.452, 9.07, 7.416], [10.32, 10.194, 5.784], [0.429, 7.787, 7.068], [9.6, 4.135, 7.282], [3.479, 9.407, 12.269], [4.751, 0.27, 9.758], [0.727, 4.237, 5.327], [4.632, 4.183, 12.626], [4.121, 1.737, 9.915], [0.949, 8.035, 11.408], [1.226, 7.245, 8.416], [0.24, 4.218, 8.401], [3.527, 5.239, 13.099], [5.361, 7.169, 6.899], [0.87, 9.965, 8.239], [9.397, 2.346, 5.293], [8.389, 8.159, 11.372], [0.752, 1.233, 10.117], [4.699, 8.564, 6.512], [9.032, 10.45, 9.45], [9.644, 3.925, 5.695], [10.428, 0.563, 8.914], [1.892, 9.308, 11.795], [6.377, 0.434, 9.679], [4.219, 6.012, 6.832], [7.773, 5.666, 7.926], [6.551, 6.678, 5.907], [1.327, 2.299, 11.207], [4.596, 4.03, 11.022], [9.883, 3.76, 9.698], [0.819, 9.331, 6.739], [2.615, 1.793, 15.067], [2.749, 7.837, 8.254], [1.814, 3.294, 6.174], [8.211, 7.621, 9.828], [4.448, 2.734, 13.329], [3.783, 0.052, 13.378], [6.11, 4.869, 12.885], [2.803, 6.696, 13.242], [6.019, 4.172, 6.562], [0.948, 5.666, 8.512], [7.815, 0.395, 10.42], [8.225, 1.909, 10.95], [9.992, 1.498, 7.661], [9.912, 8.273, 11.92], [1.41, 1.772, 5.763], [3.74, 3.296, 9.89], [2.364, 9.515, 6.288], [7.235, 5.285, 6.417], [3.846, 7.908, 12.78], [2.169, 3.408, 10.353], [0.732, 7.822, 9.832], [9.195, 3.234, 11.075], [7.183, 5.482, 11.845], [4.112, 3.984, 8.479], [5.928, 7.349, 8.427], [10.37, 1.303, 6.079], [6.653, 5.621, 10.322], [-0.002, 2.878, 11.974], [1.483, 3.366, 7.771], [7.754, 9.665, 11.516], [4.387, 9.782, 10.973], [8.436, 4.44, 11.83], [1.592, 6.727, 12.1], [8.346, 4.826, 5.3], [10.644, 6.079, 19.158], [3.67, 7.147, 23.064], [10.668, 1.896, 23.061], [8.914, 3.299, 21.079], [7.168, 9.674, 22.874], [7.093, 6.078, 19.134], [7.023, 8.598, 19.22], [3.66, 9.864, 20.758], [5.402, 8.515, 21.246], [1.958, 3.26, 21.243], [8.912, 2.298, 17.3], [10.67, 5.673, 24.45], [1.94, 11.045, 21.077], [8.918, 4.379, 24.821], [8.881, 8.541, 21.129], [1.919, 3.009, 23.344], [3.649, 3.264, 19.205], [5.418, 9.631, 24.829], [3.67, 5.671, 24.446], [7.042, 11.302, 19.085], [5.421, 3.008, 23.344], [10.703, 8.602, 19.286], [1.975, 8.516, 21.166], [7.016, 3.312, 19.226], [3.668, 4.42, 22.86], [8.951, 2.056, 19.201], [5.382, 3.251, 21.214], [1.923, 6.819, 24.88], [3.669, 1.893, 23.058], [8.919, 8.265, 23.361], [1.918, 4.379, 24.814], [8.885, 5.815, 20.91], [1.921, 7.246, 19.47], [8.919, 12.076, 24.878], [10.67, 7.149, 23.068], [7.189, 9.956, 20.729], [10.668, 10.928, 24.456], [1.916, 1.989, 19.704], [3.76, 6.039, 19.138], [5.419, 4.378, 24.816], [10.662, 4.424, 22.863], [8.918, 7.275, 19.386], [5.42, 6.818, 24.879], [10.636, 9.965, 20.754], [10.66, 9.675, 22.875], [8.916, 9.632, 24.836], [3.634, 11.292, 19.11], [7.168, 4.422, 22.861], [5.421, 5.778, 21.075], [8.918, 3.012, 23.346], [7.201, 4.664, 20.73], [5.421, 8.26, 23.357], [7.17, 5.671, 24.449], [0.33, 3.32, 19.234], [5.388, 11.043, 21.028], [1.903, 7.412, 17.43], [5.411, 1.995, 19.65], [3.669, 10.927, 24.453], [7.171, 7.147, 23.066], [1.92, 12.074, 24.875], [10.622, 4.69, 20.716], [5.418, 12.074, 24.876], [1.916, 9.632, 24.828], [8.921, 6.82, 24.882], [5.416, 7.221, 19.687], [3.67, 4.662, 20.728], [7.169, 10.926, 24.455], [1.936, 5.748, 20.9], [1.919, 8.261, 23.358], [7.17, 1.894, 23.061], [3.667, 9.672, 22.872], [8.909, 11.052, 20.787], [7.306, 9.521, 17.024], [7.083, 4.449, 16.704], [0.345, 9.112, 17.019], [3.899, 7.225, 16.454], [1.792, 4.399, 16.9], [2.219, 1.712, 12.369], [3.476, 10.343, 16.868], [10.092, 12.064, 14.966], [8.912, 7.706, 17.361], [9.832, 6.617, 14.842], [0.304, 11.313, 19.122], [3.783, 8.559, 19.215]]}, "run_times": ["melt and quench of 2 cells with the learned potential PET-MAD, 64 runs (156 atoms): 1,880 to 4,487 s each on 4 vCPUs (AMD EPYC, Intel Xeon).", "r²SCAN relaxation, 124 runs (156 atoms): 123 to 1,184 s each on 16 vCPUs (AMD EPYC, Intel Xeon).", "HSE06 single point, 4 runs (156 atoms): 455 to 1,571 s each on 16 vCPUs (AMD EPYC, Intel Xeon)."]}